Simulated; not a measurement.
{"material": "amorphous Ge₄₆S₄₉Te₅", "nominal_atomic_percent": {"Ge": 46.0, "S": 49.0, "Te": 5.0}, "how_its_cells_were_made": "A learned potential (a NEP) cooled 6 melts of about 100 atoms (starting temperature 1200 K) at 0.7 K/ps, under 0.3 GPa, and another, PET-MAD, annealed them. VASP, in r²SCAN+rVV10 without spin, then relaxed each glass's atoms and volume at 0 K. The melts were cooled under a load, which was chosen to bring six trial glasses near their measured densities. So fast a quench leaves more disorder than a real glass has, and the composition may really crystallise or unmix.", "cell": "Number 2 of 6. One cell's values scatter about the glass's.", "atoms_in_the_cell": {"Ge": 46, "S": 49, "Te": 5}, "structure": {"method": "A learned potential's quench, last relaxed in r²SCAN+rVV10 by our DFT code.", "cubic_cell_side_angstrom": 13.584, "positions_angstrom": {"Ge": [[12.22, 1.82, 7.59], [3.52, 4.39, 11.59], [0.85, 12.23, 7.75], [8.47, 5.21, 0.76], [4.71, 7.57, 9.22], [2.14, 1.74, 6.48], [1.65, 10.74, 2.17], [4.48, 0.93, 6.03], [5.58, 7.63, 6.87], [1.01, 7.52, 0.21], [9.35, 7.01, 10.53], [6.34, 4.18, 3.92], [11.16, 12.12, 12.02], [5.8, 1.54, 9.68], [8.46, 12.64, 11.48], [4.22, 6.87, 3.27], [3.84, 12.86, 0.91], [4.0, 10.04, 5.5], [10.43, 4.14, 3.52], [13.29, 5.21, 9.64], [8.76, 3.19, 12.7], [1.47, 3.74, 4.97], [6.54, 3.78, 7.83], [3.24, 3.08, 0.31], [9.23, 0.93, 6.01], [1.38, 2.17, 8.83], [0.95, 11.37, 12.22], [10.36, 0.94, 1.77], [13.27, 4.76, 13.06], [8.66, 10.51, 10.17], [11.87, 11.69, 8.18], [12.1, 6.66, 6.58], [2.34, 9.34, 9.36], [9.32, 11.54, 3.48], [4.1, 9.51, 0.05], [5.35, 6.11, 11.08], [13.5, 2.37, 2.08], [0.39, 7.97, 3.84], [0.44, 0.57, 10.82], [6.49, 0.41, 3.49], [8.06, 13.29, 7.92], [11.3, 4.36, 5.86], [3.69, 3.08, 9.48], [5.55, 0.88, 12.06], [6.51, 7.24, 12.98], [10.73, 9.03, 4.16]], "S": [[10.5, 1.74, 13.34], [12.77, 2.72, 5.39], [6.3, 9.39, 13.53], [7.65, 8.52, 9.9], [8.2, 0.89, 9.96], [10.67, 10.05, 11.09], [4.34, 4.4, 7.79], [1.67, 12.87, 1.76], [1.39, 13.31, 5.81], [0.92, 10.12, 4.17], [6.3, 5.88, 1.16], [3.67, 7.61, 5.57], [9.21, 12.6, 1.53], [2.02, 12.92, 9.61], [7.98, 12.56, 4.93], [0.75, 4.31, 7.97], [11.39, 11.17, 4.24], [3.34, 0.93, 12.68], [6.14, 9.72, 6.41], [11.9, 13.27, 9.97], [0.66, 2.6, 13.53], [2.52, 7.19, 8.85], [10.29, 3.34, 7.56], [1.33, 5.36, 11.35], [3.39, 11.35, 12.56], [10.52, 8.23, 6.24], [11.31, 13.48, 6.58], [4.49, 13.1, 4.31], [1.75, 6.83, 2.5], [4.46, 9.69, 9.97], [12.31, 4.26, 2.3], [9.27, 5.88, 2.78], [2.04, 10.28, 7.35], [4.12, 4.62, 3.92], [3.77, 9.99, 2.21], [11.99, 7.69, 2.89], [12.38, 7.1, 8.78], [0.62, 9.6, 10.71], [0.37, 9.85, 0.57], [3.21, 7.65, 12.94], [8.74, 9.39, 3.22], [1.79, 2.24, 3.17], [8.79, 7.15, 12.99], [0.57, 7.14, 5.87], [8.97, 11.26, 8.05], [6.36, 2.09, 5.32], [12.37, 0.49, 2.54], [6.38, 12.41, 12.34], [9.17, 2.31, 3.11]], "Te": [[6.38, 2.47, 0.3], [7.49, 4.87, 10.22], [5.37, 12.98, 8.14], [7.37, 5.81, 6.13], [11.53, 4.0, 11.04]]}}, "density": {"method": "The volume that VASP's r²SCAN+rVV10 gave after the learned potential's quench.", "known_error": "It was about 4% under the measured density in 32 chalcogenide glasses and films.", "g_per_cm3": 3.68}, "thermal_conductivity": {"method": "Calculated by the harmonic theory of Allen and Feldman, in r²SCAN+rVV10 without spin, by our plane-wave PAW DFT code. That relaxed the cell's atoms again at its volume, to 0.003 eV/Å, and found its force constants by perturbation theory, at 300 eV and Γ. They were interpolated to 4×4×4 wavevectors, with the long-ranged forces of the Born charges. A mode's diffusivity sums its couplings to the others by the heat flux, and we gave that sum's delta function a Gaussian's standard deviation of 0.52 meV, which is four spacings of the lower half of the modes. The modes have Bose–Einstein statistics, and the structure is frozen at every temperature. Anharmonicity, the long free paths of sound waves, any electrons' heat and a film's interfaces are left out.", "known_error": "It usually reads low, and it failed its check on changes. For about 35 chalcogenide glasses and films at room temperature, it gave a median of about 0.75 of the measured value, and 0.6 to 1.15 for eight in ten. Most bulk selenides read about 0.7, as did Ge₂Sb₂Te₅, the best-measured film, while one laboratory's films and two Te-rich glasses mostly read high. It followed the changes among bulk Ge–Ga–Se glasses, but among like tellurides it did worse than assuming none. Other temperatures are unchecked, and many such glasses soften or crystallise below 600 K.", "at_300_k_w_per_m_k": 0.22, "along_x_y_and_z_at_300_k_w_per_m_k": [0.214, 0.242, 0.204], "by_temperature_w_per_m_k": {"100 K": 0.182, "150 K": 0.202, "200 K": 0.211, "250 K": 0.217, "300 K": 0.22, "400 K": 0.223, "500 K": 0.225, "600 K": 0.226}}, "dielectric_response": {"method": "Perturbation theory in r²SCAN+rVV10 by our DFT code, on one shifted k-point, with the ions' part from the harmonic modes at Γ. One soft mode can dominate that part in a cell.", "known_error": "These weren't checked against measurements, and defect levels in a quenched cell's gap can inflate them. In 99 chalcogenide cells the electronic constant was a median 6% above that of a method in VASP, and the static one 9%. In this cell, the program warned that the k-points may be too few for this response.", "electronic_dielectric_constant": 9.2, "static_dielectric_constant": 17.7, "mean_born_charges_e": {"Ge": 2.22, "S": -1.92, "Te": -1.59}}, "run_times": ["r²SCAN+rVV10 relaxation, perturbation theory with a field and Allen–Feldman sums in our DFT code (100 atoms): 594 s on 16 vCPUs (AMD EPYC)."]}